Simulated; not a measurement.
{"formula": "RbAg2YCl6", "space_group": "R3", "property": "relaxed structure and formation energy", "method": {"name": "r²SCAN+rVV10", "program": "dft"}, "notes": ["A learned potential took the relaxation's first steps, and DFT finished it. No distortion of lower symmetry was looked for, except any that an order of spins or orbitals brings, so the crystal may be unstable against one.", "The hull is built from a list of measured and predicted phases of these elements, in the same method. Most of those were relaxed by a learned potential and then loosely by DFT, which in a few left the potential's cell as it was.", "In our tests the cohesive energies of 22 transition metals missed by 0.4 eV per atom on average, and a compound carries its elements' errors in proportion.", "A label such as Ag1 counts that element's sites, in the structure's order.", "The formation energy is relative to bcc Rb, fcc Ag, hcp Y (ferromagnetic in r²SCAN+rVV10, unlike the real metal; the moments lower that metal by about 40 meV per Y atom) and Cl₂ molecules.", "Our list of phases has no other structure of this formula, so none was compared.", "r²SCAN+rVV10 puts Cu's and Ag's filled d levels too high, so such a compound's gap is typically 1 to 2 eV too narrow, and can close."], "structure": {"cell": {"a": 7.002, "c": 19.203}, "sites": [["Rb", "3a", 0, 0, 0], ["Ag", "3a", 0, 0, 0.1974], ["Ag", "3a", 0, 0, 0.7209], ["Y", "3a", 0, 0, 0.529], ["Cl", "9b", 0.0051, 0.3279, 0.4577], ["Cl", "9b", 0.1013, 0.7574, 0.2846]], "relaxed_in": "r²SCAN+rVV10", "before_relaxation": {"source": "a calculated one from the Alexandria database", "space_group": "R3", "cell": {"a": 7.168, "c": 19.578}, "sites": [["Rb", "3a", 0, 0, 0], ["Ag", "3a", 0, 0, 0.2005], ["Ag", "3a", 0, 0, 0.719], ["Y", "3a", 0, 0, 0.5234], ["Cl", "9b", 0.0046, 0.3251, 0.4544], ["Cl", "9b", 0.0962, 0.7431, 0.2782]]}}, "values": {"formation_energy_eV_per_atom": -1.795, "energy_above_hull_meV_per_atom": 51, "cohesive_energy_eV_per_atom": 3.73, "band_gap_eV": 2.93, "gap_is_direct": false, "least_direct_gap_eV": 2.97, "density_g_per_cm3": 3.68, "volume_Å3_per_atom": 27.18, "magnetic_order": "none", "dimensions_of_bonding": 3, "is_polar": true, "nearest_neighbours_Å": {"Y–Cl": 2.64, "Ag–Cl": 2.7, "Rb–Cl": 3.15}, "neighbours": {"Rb": "6 Cl (3 at 3.15 and 3 at 3.38 Å) [RbCl₆ octahedron, angles 76 to 112°; 3 more Cl at 4.10 Å]", "Ag1": "6 Cl (3 at 2.72 and 3 at 2.77 Å) [AgCl₆ octahedron, angles 79 to 99°]", "Ag2": "6 Cl (3 at 2.70 and 3 at 2.83 Å) [AgCl₆ octahedron, angles 76 to 102°]", "Y": "6 Cl (3 at 2.64 and 3 at 2.66 Å) [YCl₆ octahedron, angles 83 to 99°]", "Cl1": "1 Y at 2.66 Å, 2 Ag at 2.70 and 2.77 Å and 1 Rb at 3.38 Å", "Cl2": "1 Y at 2.64 Å, 2 Ag at 2.72 and 2.83 Å and 1 Rb at 3.15 Å"}, "shortest_distances_of_other_pairs_Å": {"Ag–Y": 3.68, "Rb–Ag": 3.79}, "lowest_mixture_of_other_formulas": [{"formula": "AgCl", "space_group": "Fm-3m", "share_of_atoms": 0.4, "formation_energy_eV_per_atom": -0.673, "structure_is_from": "the Materials Project"}, {"formula": "RbY2Cl7", "space_group": "Pnma", "share_of_atoms": 0.333, "formation_energy_eV_per_atom": -2.672, "structure_is_from": "the Materials Project"}, {"formula": "Rb2YCl5", "space_group": "Pnma", "share_of_atoms": 0.267, "formation_energy_eV_per_atom": -2.575, "structure_is_from": "Alexandria"}], "energy_above_that_mixture_meV_per_atom": 51}, "notes_on_the_results": {"notes": ["Through its 6 Cl, Ag1 shares edges with 3 Y, and corners with 6 Ag (Ag–Cl–Ag 127 to 158°). Through its 6 Cl, Ag2 shares a face with 1 Y, and corners with 6 Ag (Ag–Cl–Ag 127 to 158°) and 3 Y. Through its 6 Cl, Y shares a face with 1 Ag, edges with 3 Ag, and corners with 3 Ag. That count leaves out Rb.", "No moments survive from a start with parallel spins.", "The band gap is indirect, from the zone-boundary point k = (0, 0.5, 1) to Γ. The least direct gap lies at a point near k = (0, 0, 0.04). Here k is in the reciprocal axes of the conventional cell."], "on_the_method": {"known_error": "On compounds with a large volume per atom in our tests, it missed measured formation enthalpies by 0.06 eV per atom and volumes by 1.7% on average. Its competing phases and elements may have used any of our builds. Put on one zero, their energies agreed within 0.13 meV per atom in nine of ten, but about one magnetic run in fifty ended in another state."}}, "run_times": {"relaxation_and_ground_state": ["The learned potential PET-MAD, first guess at the structure, which DFT may not use (10 atoms): 17 s on 4 vCPUs (AMD EPYC).", "r²SCAN+rVV10 single point, 2 runs (10 atoms): 14 s (162 k-points) and 1.9 min (50 k-points, spin-polarised) on 4 vCPUs (Intel Xeon).", "r²SCAN+rVV10 relaxation (10 atoms, 50 k-points, 6 steps): 15 s on 16 vCPUs (Intel Xeon).", "r²SCAN+rVV10 single point with band energies, 3 runs (10 atoms, 50 k-points): from 17 s (bands at 17 k-points) to 26 s (bands at 41 k-points) on 4 vCPUs (Intel Xeon), summing to 63 s.", "Together these used 18 vCPU-minutes."]}}